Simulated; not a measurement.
{"formula": "Cs2AgBiBr6", "space_group": "Fm-3m", "property": "the band gap in LAK, TASK, mTASK or HLE17, semilocal stand-ins for a hybrid", "method": {"name": "a meta-GGA made for gaps, starting from the crystal as relaxed in r²SCAN+rVV10", "program": "VASP 6.6.1", "settings": {"functional": "mTASK"}, "run_in": "mTASK", "in_general": "Each meta-GGA is self-consistent on the ground state's structure and magnetic order, without spin–orbit coupling. In our tests against measured gaps, mean errors for s–p semiconductors and wide-gap insulators were: TASK +0.1 and −0.5 eV, mTASK +0.4 and +0.5, LAK −0.2 and −2.4, HLE17 −0.3 and −1.7, and r²SCAN −0.6 and −2.5. All were low for oxides with empty d shells, and TASK averaged −0.7 in oxides and fluorides. VASP gives the levels, and our own scripts find the band edges. Any check in GPAW calls Libxc through a wrapper of our own for LAK and HLE17, and makes some of its PAW files afresh.", "caveats": ["With Tl, Pb or Bi, mTASK's gaps lay 1.0 eV over the measured ones on average in our six tests, partly for want of spin–orbit coupling."]}, "notes": ["With Tl, Pb or Bi, mTASK's gaps lay 1.0 eV over the measured ones on average in our six tests, partly for want of spin–orbit coupling."], "structure": {"cell": {"a": 11.236}, "sites": [["Cs", "8c", 0.25, 0.25, 0.25], ["Ag", "4a", 0, 0, 0], ["Bi", "4b", 0.5, 0.5, 0.5], ["Br", "24e", 0.2472, 0, 0]], "relaxed_in": "r²SCAN+rVV10", "starting_structure": "a calculated one from the Materials Project"}, "values": {"band_gap_in_mTASK_in_eV": 2.26, "excess_of_the_least_direct_gap_over_the_band_gap_in_mTASK_in_eV": 1.1}, "notes_on_the_results": {"notes": ["Band gap in mTASK, by VASP, on the structure that r²SCAN+rVV10 gave: 2.26 eV, indirect, from X to L. The least direct gap is 3.36 eV, at a point near k = (0.75, 0.5, 0.25). Here k is in the reciprocal axes of the conventional cell.", "Band gap in r²SCAN+rVV10 itself, by our DFT code in the ground state: 1.60 eV, indirect, from X to L."]}, "run_times": {"this_calculation": ["VASP, mTASK ground state and band-edge search (10 atoms, 3×3×3 k-mesh): 2.5 min on 16 vCPUs (AMD EPYC)."]}}